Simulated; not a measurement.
{"formula": "YGaO3", "space_group": "Pnma", "property": "barrier to an ion's migration", "of": {"ion": "Y", "charge": 3, "mechanism": "interstitial", "path": "the easiest"}, "method": {"name": "a search for hops in the learned potential PET-MAD, which gave no path to be calculated in r²SCAN", "program": "UPET 0.3.1 and ASE 3.30", "known_error": "For insulators' own interstitials we have compared only four barriers with measurements, and plain r²SCAN was 0.2 to 0.4 eV too low for F in three fluorites, and 0.06 for Ag in AgBr."}, "notes": ["The search ran in the learned potential PET-MAD, in a supercell of 80 atoms that repeats every 10.5 Å, with the crystal's lattice held. The interstitial and its saddles were then relaxed again in a cell of 320 atoms (15.3 Å), whose energies are given. The potential has no notion of charge.", "Within one search, any second potential only recalculates the energies, with no atom moved, and its figures aren't given here.", "The remaining notes are on the crystal's structure and ground state.", "The gap in r²SCAN is typically 20 to 30% too narrow, by our tests."], "structure": {"cell": {"a": 5.536, "b": 7.545, "c": 5.256}, "sites": [["Y", "4c", 0.0671, 0.25, 0.4821], ["Ga", "4a", 0, 0, 0], ["O", "4c", 0.4651, 0.25, 0.6057], ["O", "8d", 0.197, 0.5543, 0.6952]], "relaxed_in": "r²SCAN", "starting_structure": "a calculated one from the Materials Cloud three-dimensional crystals database, as copied in the data set Massive Atomic Diversity"}, "values": {"barrier_eV": null}, "ground_state": {"method": "r²SCAN", "program": "dft", "energy_above_hull_meV_per_atom": 31, "magnetic_order": "none"}, "notes_on_the_results": {"notes": ["No barrier is given, since in the learned potential PET-MAD the extra Y takes a site of Ga and pushes that atom out, which would then move on in its place.", "The interstitial can rest in several forms. The lowest turned up only along one of the paths, and is a pair of Y atoms 3.59 Å apart that share one Y site (1 atom of Ga has moved 3.0 Å). Form A, which is 1.00 eV higher, is at (0.21, 0.20, 0.90), with 5 O at 2.04 to 2.29 Å and 2 Ga at 2.55 to 2.82 Å.", "Energies are counted from the interstitial's lowest form. The lowest hops are one in which 2 atoms move together, by 3.66 and 2.12 Å, with its saddle at 2.18 eV (4.41 in the smaller cell); one of 4.05 Å, at 2.29 eV (4.49 in the smaller cell); one in which 2 atoms move together, by 3.61 and 2.12 Å, at 5.29 eV in the smaller cell. A saddle that is given only for the smaller cell couldn't be followed into the larger. Of 19 candidate hops, 3 were followed to a saddle.", "As the potential relaxes them, without DFT, the hops that it followed to a saddle cross the crystal along b at 2.18 eV, which fails a check and may be far off. That figure doesn't count as a value. As the potential relaxes it, a form of the interstitial has equivalent places 0.7 Å apart, which the search counts as one. No saddle was sought for the step between them, so if the path needs that step, the barrier may be higher. Halfway along, and roughly relaxed by the potential in the smaller cell, one hop whose saddle wasn't reached lies at 3.19 eV. The search broke down there, so that is no result. Its band had its highest image at 8.38 eV when given up, which is no result either. Every barrier, place, length and energy here, but the perfect crystal's, comes from structures that the learned potential relaxed and DFT didn't."]}, "run_times": {"this_property": ["The learned potential PET-MAD, relaxations and nudged elastic bands for an interstitial's hops, then single points of the smaller cell in PET-OMat (81 atoms, at least 3 paths, minima and saddles relaxed again with 321 atoms): 1.8 h on 16 vCPUs (Intel Xeon)."]}}